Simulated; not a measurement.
{"formula": "Ti4SnC3", "space_group": "P6_3/mmc", "property": "Bader charges", "method": {"name": "r²SCAN, with Bader's analysis of the density", "program": "our DFT code", "known_error": "In our tests on over 100 crystals, our DFT code's and VASP's mean charges of an element differed by 0.01 e in the median, and by about 0.3 e at most, in perchlorates, where our DFT code's match a calculation with all the electrons."}, "notes": ["Sites are numbered by element in the order of the structure's list, and are given only where an element's atoms differ by 0.05 e or more.", "A Bader charge is not an oxidation state: in a salt it's usually smaller, and in an alloy it also counts how the atoms share the space.", "Our own script averages the atoms' charges, and gives any maximum of the density on a bond between two like atoms of a non-metal or metalloid to those atoms.", "Electrons between the atoms, as in an electride, count as an atom's unless the density has a maximum there.", "The values leave out spin–orbit coupling."], "structure": {"cell": {"a": 3.122, "c": 23.654}, "sites": [["Ti", "4e", 0, 0, 0.1508], ["Ti", "4f", "1/3", "2/3", 0.0502], ["Sn", "2c", "1/3", "2/3", 0.25], ["C", "2a", 0, 0, 0], ["C", "4f", "1/3", "2/3", 0.6068]], "relaxed_in": "r²SCAN", "starting_structure": "a calculated one, made by putting other elements into a structure from the Materials Project or the Crystallography Open Database and relaxing it with the learned potential PET-OMat"}, "values": {"mean_charges_e": {"Ti": 1.65, "Sn": -0.85, "C": -1.91}, "charges_of_unlike_sites_e": {"Ti1": 1.53, "Ti2": 1.76}, "mean_basin_volumes_Å3": {"Ti": 8.8, "Sn": 25.4, "C": 13.1}}, "ground_state": {"method": "r²SCAN", "program": "our DFT code", "energy_above_hull_meV_per_atom": 1, "magnetic_order": "none"}, "run_times": {"this_property": ["Our DFT code, r²SCAN single point with Bader charges (16 atoms, 768 k-points): 12 s on 16 vCPUs (AMD EPYC)."]}}